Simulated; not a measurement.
{"material": "AlN with Mg on 25% of the cation sites and Ta on 12.5% of the cation sites, as a (0001) film at +1% biaxial strain", "series": ["AlN with 2n Mg on cation sites and n Ta on cation sites, in a cell of 48 formula units, as a film at +1% strain: the number n changes", "AlN with 12 Mg on cation sites and 6 Ta on cation sites, in a cell of 48 formula units, as a film: the strain changes"], "method": "Plane-wave PAW DFT in our DFT code, with static nuclei, in a neutral periodic cell of 48 formula units, Al30Mg12Ta6N48. Structures were searched with the learned potential PET-MAD, which also proposed the steps, and relaxed on r²SCAN+rVV10's forces at the k-point (¼, ¼, ¼). Values in r²SCAN, PBEsol and LDA are each relaxed again in that functional, on its own lattice, and HSE06's are single points on the r²SCAN+rVV10 structures. Energies, gaps and charges are taken on four k-points that include Γ, after a search for lower electronic states, which also tries spin in the main method, and in the others if the gap is narrow. A gap is between the last filled and the first empty level there, a defect's included. The smooth cutoff is centred at 570 eV, or 510 eV in HSE06. The film is a bulk cell with no surfaces, whose plane is held at this strain from the same composition's stress-free wurtzite phase (positive is tensile). Its height is free. The cations are in one fixed quasi-random arrangement. Coordinations are Hoppe's effective ones, with their weighted bond lengths. The layered structure is the wurtzite's own cell, relaxed with each column's mean buckling held at zero, so it needn't be a minimum. Two cells' levels are lined up by the mean electrostatic potential at their N atoms. There is no vibrational, surface or interface energy.", "known_errors": ["The checks against measurements give mean differences, for r²SCAN+rVV10 unless another method is named. Our marks were set beforehand. A value's is in brackets, and changes between compositions or stresses have to be within 50% of their size, with 80% going the right way.", "The lattice constant a, against AlScN and GaScN films: 0.8% off on 13 values (mark 1%); the changes are 31% off; 9 of 9 go the right way. This met our marks.", "The ratio c/a, against AlScN, AlBN, GaScN and ZnMgO films: 0.9% off on 20 values (mark 1.5%); the changes are 33% off; 12 of 12 go the right way. This met our marks.", "The HSE06 gap, against AlScN, AlBN, AlYN and ZnMgO films: 12% off on 13 values (mark 10%); the changes are 39% off; 7 of 8 go the right way. This missed our marks.", "The dopant's share past which rock salt is lower than wurtzite, against where it first appears in films: 33% off on 4 values (mark 25%). This missed our marks. It's 49% against 35 to 40% in AlScN, 37% against 58% in ZnMgO, and 19% against 30% in AlCrN.", "Other dopants weren't checked, nor the effects of vacancies or strain.", "VASP's r²SCAN+rVV10 differs by 1% on 7 energies (of 339 meV per formula unit on average).", "In undoped crystals, on 33 energies (of 350 meV per formula unit on average), the differences from the RPA are 3% for r²SCAN+rVV10, 5% for r²SCAN, 9% for PBEsol, 6% for LDA and 4% for HSE06.", "A doped cell's stress-free phases are searched twice, the second time harder. So a lower form may remain.", "Another quasi-random arrangement of the dopants changed 36 energies between phases by 5% on average, and 27 meV per formula unit at most."], "energy_over_the_wurtzite_phase_meV_per_formula_unit": {"layered hexagonal (held flat)": {"r²SCAN+rVV10": 161.3, "r²SCAN": 171.4, "PBEsol": 133.8, "LDA": 125.8, "HSE06": 165.3, "methods_agree_on_the_sign": "yes"}}, "lowest_of_these": {"r²SCAN+rVV10": "wurtzite", "r²SCAN": "wurtzite", "PBEsol": "wurtzite", "LDA": "wurtzite", "HSE06": "wurtzite"}, "changes": {"from": "AlN with Mg on 25% of the cation sites and Ta on 12.5% of the cation sites, as a (0001) film at 0% biaxial strain", "the layered hexagonal (held flat) phase's energy over the wurtzite phase's, in meV per formula unit": {"r²SCAN+rVV10": -64.5, "r²SCAN": -63.6, "PBEsol": -62.0, "LDA": -64.0, "HSE06": -63.5, "methods_agree_on_the_sign": "yes"}, "the wurtzite phase's gap, in eV": {"r²SCAN+rVV10": 0.06, "r²SCAN": 0.06, "PBEsol": 0.05, "LDA": 0.06, "HSE06": 0.05, "methods_agree_on_the_sign": "yes"}, "the wurtzite phase's last filled and first empty levels, in eV": {"HSE06": [-0.04, 0.01]}}, "phases": {"wurtzite": {"search": "PET-MAD relaxed 17 starts, of which 17 kept this phase, and r²SCAN+rVV10 refined 1.", "r²SCAN+rVV10": {"a_A": 3.25, "c_A": 4.999, "c_over_a": 1.538, "mean_u": 0.391, "least_and_most_buckling_of_a_column_A": [0.36, 0.67], "volume_per_cation_site_A3": 22.86, "by_element": {"Al": {"coordination": 3.9, "bond_A": 1.904, "bader_charge_e": 2.49}, "Ta": {"coordination": 3.9, "bond_A": 1.952, "bader_charge_e": 2.51}, "Mg": {"coordination": 3.9, "bond_A": 2.052, "bader_charge_e": 1.7}, "N": {"coordination": 3.8, "bond_A": 1.94, "bader_charge_e": -2.3}}, "mean_stress_in_the_plane_GPa": 3.1}, "r²SCAN": {"a_A": 3.254, "c_A": 5.014}, "PBEsol": {"a_A": 3.259, "c_A": 4.996}, "LDA": {"a_A": 3.233, "c_A": 4.944}, "gap_eV": {"r²SCAN+rVV10": 1.97, "r²SCAN": 1.98, "PBEsol": 1.67, "LDA": 1.65, "HSE06": 2.8}}, "layered hexagonal (held flat)": {"r²SCAN+rVV10": {"a_A": 3.25, "c_A": 4.416, "c_over_a": 1.359, "mean_u": 0.5, "least_and_most_buckling_of_a_column_A": [0.0, 0.0], "volume_per_cation_site_A3": 20.19, "by_element": {"Al": {"coordination": 3.8, "bond_A": 1.876, "bader_charge_e": 2.52}, "Ta": {"coordination": 4.3, "bond_A": 1.963, "bader_charge_e": 2.52}, "Mg": {"coordination": 4.2, "bond_A": 2.004, "bader_charge_e": 1.7}, "N": {"coordination": 3.9, "bond_A": 1.913, "bader_charge_e": -2.31}}, "mean_stress_in_the_plane_GPa": -21.1}, "r²SCAN": {"a_A": 3.254, "c_A": 4.43}, "PBEsol": {"a_A": 3.259, "c_A": 4.411}, "LDA": {"a_A": 3.233, "c_A": 4.364}, "gap_eV": {"r²SCAN+rVV10": 0.94, "r²SCAN": 0.97, "PBEsol": 0.69, "LDA": 0.63, "HSE06": 1.62}, "last_filled_and_first_empty_levels'_shifts_from_the_wurtzite_phase_eV": {"HSE06": [0.42, -0.77]}}}, "r²SCAN+rVV10_structure_of_the_wurtzite_phase": {"cell_A": [[9.749, 0.0, 0.0], [0.0, 11.257, 0.0], [0.0, 0.0, 9.998]], "fractional_positions": {"Al": "0.9970 0.0020 0.9901; 0.1673 0.2506 0.9934; 0.9911 0.0017 0.5053; 0.1645 0.2565 0.5008; 0.9927 0.1678 0.7557; 0.1573 0.4198 0.7563; 0.9954 0.6640 0.2493; 0.1681 0.9241 0.2476; 0.9950 0.4886 0.5024; 0.9851 0.6599 0.7529; 0.1605 0.9269 0.7604; 0.3384 0.1672 0.2612; 0.5063 0.4083 0.2552; 0.5066 0.2505 0.4930; 0.3371 0.4888 0.9987; 0.5096 0.7522 0.9906; 0.5053 0.9287 0.2606; 0.5064 0.9167 0.7560; 0.8257 0.2503 0.9907; 0.6634 0.1614 0.2544; 0.6678 0.0007 0.5020; 0.8279 0.2523 0.5052; 0.6728 0.1623 0.7537; 0.8315 0.4163 0.7531; 0.6638 0.4955 0.9937; 0.8281 0.9197 0.2548; 0.6752 0.4927 0.5058; 0.8301 0.7543 0.5041; 0.6741 0.6621 0.7601; 0.8329 0.9190 0.7548", "Ta": "0.9991 0.1648 0.2421; 0.1611 0.7529 0.4887; 0.3328 0.1654 0.7400; 0.3322 0.6664 0.2361; 0.3301 0.6684 0.7632; 0.6742 0.6647 0.2408", "Mg": "0.1607 0.4172 0.2504; 0.9978 0.5004 0.9996; 0.1527 0.7585 0.9985; 0.3368 0.9989 0.0019; 0.5058 0.2519 0.0011; 0.3386 0.0024 0.4888; 0.5083 0.4167 0.7522; 0.3338 0.4879 0.4974; 0.5112 0.7513 0.5020; 0.6697 0.0007 0.9976; 0.8368 0.4161 0.2486; 0.8414 0.7541 0.9888", "N": "0.9981 0.9957 0.1934; 0.1717 0.2364 0.1868; 0.9982 0.1649 0.4401; 0.1532 0.4117 0.4537; 0.9999 0.0052 0.6917; 0.1569 0.2517 0.6938; 0.9997 0.1713 0.9477; 0.1778 0.4092 0.9434; 0.9989 0.5134 0.2016; 0.1608 0.7558 0.2143; 0.9933 0.6670 0.4492; 0.1477 0.9176 0.4397; 0.9968 0.4987 0.6940; 0.1645 0.7586 0.6866; 0.0042 0.6646 0.9282; 0.1572 0.9282 0.9426; 0.3343 0.0015 0.2166; 0.5008 0.2456 0.2114; 0.3299 0.1828 0.4518; 0.5171 0.4131 0.4445; 0.3330 0.9935 0.7014; 0.5063 0.2380 0.6862; 0.3254 0.1724 0.9284; 0.4999 0.4254 0.9535; 0.3458 0.5002 0.1964; 0.5023 0.7573 0.1936; 0.3302 0.6698 0.4315; 0.5148 0.9190 0.4440; 0.3192 0.5096 0.7053; 0.5016 0.7426 0.7083; 0.3399 0.6627 0.9596; 0.5012 0.9050 0.9387; 0.6688 0.9999 0.2065; 0.8295 0.2374 0.1877; 0.6722 0.1653 0.4462; 0.8331 0.4109 0.4547; 0.6683 0.9977 0.6929; 0.8350 0.2482 0.6936; 0.6744 0.1702 0.9351; 0.8209 0.4102 0.9414; 0.6579 0.5014 0.1904; 0.8395 0.7561 0.2046; 0.6820 0.6577 0.4342; 0.8351 0.9170 0.4465; 0.6805 0.5082 0.6919; 0.8290 0.7526 0.6922; 0.6622 0.6606 0.9508; 0.8447 0.9248 0.9363"}}, "run_times": ["one phase's search with PET-MAD, and its r²SCAN+rVV10 relaxations in our DFT code, 2 runs (96 atoms): 169 to 267 s each on 8 vCPUs (AMD EPYC).", "one phase's r²SCAN+rVV10 relaxations in our DFT code as a clamped film, with starts and steps from PET-MAD (96 atoms): 125 s on 8 vCPUs (Intel Xeon).", "one route's r²SCAN+rVV10 relaxations and elastic bands in our DFT code, with starts and steps from PET-MAD (96 atoms): 1,570 s on 8 vCPUs (Intel Xeon).", "r²SCAN+rVV10 single points in our DFT code, with a search for lower electronic states and Bader charges (96 atoms): 533 s on 8 vCPUs (AMD EPYC).", "the phases, bands and saddle relaxed again in r²SCAN, in our DFT code, with steps from PET-MAD (96 atoms): 449 s on 8 vCPUs (AMD EPYC).", "r²SCAN single points in our DFT code, with a search for lower electronic states (96 atoms): 188 s on 8 vCPUs (AMD EPYC).", "the phases, bands and saddle relaxed again in PBEsol, in our DFT code, with steps from PET-MAD (96 atoms): 518 s on 8 vCPUs (Intel Xeon).", "PBEsol single points in our DFT code, with a search for lower electronic states (96 atoms): 231 s on 8 vCPUs (Intel Xeon).", "the phases, bands and saddle relaxed again in LDA, in our DFT code, with steps from PET-MAD (96 atoms): 498 s on 8 vCPUs (Intel Xeon).", "LDA single points in our DFT code, with a search for lower electronic states (96 atoms): 650 s on 8 vCPUs (Intel Xeon).", "HSE06 single points in our DFT code, with a search for lower electronic states (96 atoms): 58 s on one H100."]}